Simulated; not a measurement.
{"formula": "SrCuScSeS2", "space_group": "Cmcm", "property": "elastic stiffness", "method": {"name": "r²SCAN, from the stresses under strains of about 1% with the atoms relaxed, at 0 K", "program": "dft", "known_error": "In our tests of r²SCAN on semiconductors and insulators without moments, the bulk modulus was typically 6% from the measured one (167 crystals), and the shear modulus 4%, mostly too high (57)."}, "notes": ["The constants are the independent ones, in Voigt's notation, with x along a and y in the plane of a and b.", "The remaining notes are on the crystal's structure and ground state.", "r²SCAN puts Cu's and Ag's filled d levels too high, so such a compound's gap is typically 0.6 to 1.1 eV too narrow, and can close."], "structure": {"cell": {"a": 3.869, "b": 13.177, "c": 10.028}, "sites": [["Sr", "4c", 0, 0.2385, 0.25], ["Cu", "4c", 0, 0.5299, 0.25], ["Sc", "4a", 0, 0, 0], ["Se", "4c", 0, 0.9184, 0.25], ["S", "8f", 0, 0.3725, 0.562]], "relaxed_in": "r²SCAN", "starting_structure": "a calculated one from the Open Quantum Materials Database"}, "values": {"bulk_modulus_GPa": null, "shear_modulus_GPa": null, "young_modulus_GPa": null, "poisson_ratio": null, "elastically_stable": false, "elastic_constants_GPa": {"C11": 144, "C12": 40.6, "C13": 24.3, "C22": 93.9, "C23": 25.3, "C33": 112, "C44": -14.6, "C55": 37.0, "C66": 48.2}, "density_g_per_cm3": 4.41}, "ground_state": {"method": "r²SCAN", "program": "dft", "energy_above_hull_meV_per_atom": 24, "magnetic_order": "none"}, "notes_on_the_results": {"notes": ["The crystal is mechanically unstable, and has no moduli: the strain ε₄ lowers its energy."]}, "run_times": {"this_property": ["r²SCAN relaxation in a fixed cell for the elastic constants, 7 runs (12 atoms, 96 k-points): from 9 s (1 step) to 19 s (5 steps) on 16 vCPUs (AMD EPYC), summing to 1.8 min."]}}